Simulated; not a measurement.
{"formula": "Sc2MnPtC", "space_group": "P4/mmm", "property": "optical response and colour of a metal", "method": {"name": "r²SCAN", "program": "dft", "known_error": "In our tests on 21 metals, its reflectance near 633 nm missed the measured one by 4 percentage points in the median, but by 19 to 28 in copper, TiN and AuAl₂, and in an earlier test by 38 in VN."}, "notes": ["The spectrum is that of independent particles, without local fields or spin–orbit coupling. The free electrons' damping isn't calculated, but taken as 0.1 eV. The transitions between bands are smeared by 0.1 eV, and their lifetimes, which would smooth peaks and dips, are left out.", "A reflectance is a flat surface's at normal incidence, and the colour is that of its mirror reflection in daylight. They and ε are means over polarisations. The film is free-standing and has that mean ε, and the sunlight is AM1.5G. The sphere is far smaller than the wavelength, and a value for a range is a mean over photon energy. The dip is the lowest clear local minimum from 390 to 750 nm, and its place is only rough.", "These are the figures of the magnetic order that is given, and can change much with that order. The plasma energy and colour can be far off if the moments are false.", "The lowest plasmon is taken as the first energy at which ε₁ rises through zero with an ε₂ under 2, or under 5 if that zero is sharp. The strongest peak of energy loss can lie far higher. Over 8 eV ε₁ often grazes zero, so the plasmon can be many eV wide, and another zero could have counted. Its energy hasn't been tested against measurement.", "The remaining notes are on the crystal's structure and ground state.", "r²SCAN can give a metal moments that are too large, or that the real one lacks, and can choose the wrong order."], "structure": {"cell": {"a": 4.48, "c": 3.841}, "sites": [["Sc", "2e", 0, 0.5, 0.5], ["Mn", "1a", 0, 0, 0], ["Pt", "1c", 0.5, 0.5, 0], ["C", "1b", 0, 0, 0.5]], "relaxed_in": "r²SCAN", "starting_structure": "a calculated one from the Alexandria database"}, "values": {"unscreened_plasma_energy_of_free_electrons_eV": 4.09, "polarisation_of_plasmon_and_onset": "along c", "lowest_plasmon_eV": 8.95, "interband_onset_eV": null, "reflectance_percent": {"450 nm": 39, "550 nm": 40, "633 nm": 45, "650 nm": 47}, "permittivity_at_633_nm": {"ε1": 0.48, "ε2": 11}, "dip_in_reflectance": {"wavelength_nm": 490, "reflectance_percent": 38}, "interband_ε2": {"0.5 eV": 47, "0.75 eV": 39, "1 eV": 27, "1.25 eV": 19, "1.5 eV": 14, "2 eV": 10, "3 eV": 12, "5 eV": 8.1}, "colour_CIELAB": {"L*": 70, "a*": 3, "b*": 1, "C*": 4}, "sunlight_absorbed_by_an_opaque_piece_percent": 46, "daylight_through_a_10_nm_film_percent": 38, "width_of_hyperbolic_range_eV": null, "absorption_of_a_small_sphere_in_water_um2_per_um3": {"400 to 700 nm": 19, "700 to 1350 nm": 7.8}, "mean_interband_ε2_from_800_to_2500_nm": 28}, "ground_state": {"method": "r²SCAN", "program": "dft", "energy_above_hull_meV_per_atom": 0, "magnetic_order": "antiferromagnetic"}, "notes_on_the_results": {"notes": ["The free electrons' plasma energy is 4.09 eV (3.6 across c and 4.9 along c). The plasmon is given for light polarised along c, where the crystal conducts best. That polarisation's ε₁ first rises through zero at 1.28 eV, but with an ε₂ of 13 that is too damped to count as a plasmon. The lowest zero that is sharp, or has little loss, is the plasmon at 8.95 eV.", "For light polarised along c, the ε₂ of the transitions between bands is already over 1 at 0.3 eV, the lowest energy that is looked at, so no onset is given. A clear window, in which it stays under 1 just above the plasmon, is looked for only where the plasmon lies under 5 eV.", "At 633 nm, by axis, ε is −1.8 + 8.9i across c and 5.0 + 15i along c. Depending on the polarisation, the reflectance runs from 42 to 48%, a contrast of 6 points.", "The absorption of a small sphere of it in water has no strong, clear peak between 0.5 and 5 eV, but rises to 61 μm² per μm³ by 5 eV. The sphere's plasmon needs ε₁ near −3.5 and a small ε₂.", "From 3.61 eV to 4.92 eV, ε₁ is negative for one polarisation and positive for another, and that is the widest of several such stretches. But to count as hyperbolic it has to be larger in size than ε₂ in both, and no such range is 0.05 eV wide. Within that stretch it comes nearest at 4.25 eV, where ε is 1.6 + 10i across c and −2.2 + 13i along c.", "The order of its spins splits polarisations that the structure makes alike, so its contrast between polarisations and any hyperbolic range may owe something to that order, and aren't given as values."]}, "run_times": {"this_property": ["r²SCAN single point with independent-particle optics (10 atoms, 588 k-points, 294-point k-mesh for the optics, 147 bands, k·p interpolation between the k-points, spin-polarised): 72 s on 16 vCPUs (AMD EPYC)."]}}